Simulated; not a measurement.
{"material": "AlN with Gd on 16.7% of the cation sites, as a (0001) film at +2% biaxial strain", "series": ["AlN with 8 X on cation sites, in a cell of 48 formula units, as a film at +2% strain: the element X changes", "AlN with n Gd on cation sites, in a cell of 48 formula units, as a film at +2% strain: the number n changes", "AlN with 8 Gd on cation sites, in a cell of 48 formula units, as a film: the strain changes"], "method": "Plane-wave PAW DFT in our DFT code, with static nuclei, in a neutral periodic cell of 48 formula units, Al40Gd8N48. Structures were searched with the learned potential PET-MAD, which also proposed the steps, and relaxed on r²SCAN+rVV10's forces at the k-point (¼, ¼, ¼). Values in r²SCAN, PBEsol and LDA are each relaxed again in that functional, on its own lattice, and HSE06's are single points on the r²SCAN+rVV10 structures. Energies, gaps and charges are taken on four k-points that include Γ, after a search for lower electronic states, which also tries spin in the main method, and in the others if the gap is narrow. A gap is between the last filled and the first empty level there, a defect's included. The smooth cutoff is centred at 570 eV, or 510 eV in HSE06. The film is a bulk cell with no surfaces, whose plane is held at this strain from the same composition's stress-free wurtzite phase (positive is tensile). Its height is free. The cations are in one fixed quasi-random arrangement. The 4f shell of Gd is held in the core. Coordinations are Hoppe's effective ones, with their weighted bond lengths. The layered structure is the wurtzite's own cell, relaxed with each column's mean buckling held at zero, so it needn't be a minimum. Two cells' levels are lined up by the mean electrostatic potential at their N atoms. There is no vibrational, surface or interface energy.", "known_errors": ["The checks against measurements give mean differences, for r²SCAN+rVV10 unless another method is named. Our marks were set beforehand. A value's is in brackets, and changes between compositions or stresses have to be within 50% of their size, with 80% going the right way.", "The lattice constant a, against AlScN and GaScN films: 0.8% off on 13 values (mark 1%); the changes are 31% off; 9 of 9 go the right way. This met our marks.", "The ratio c/a, against AlScN, AlBN, GaScN and ZnMgO films: 0.9% off on 20 values (mark 1.5%); the changes are 33% off; 12 of 12 go the right way. This met our marks.", "The HSE06 gap, against AlScN, AlBN, AlYN and ZnMgO films: 12% off on 13 values (mark 10%); the changes are 39% off; 7 of 8 go the right way. This missed our marks.", "The dopant's share past which rock salt is lower than wurtzite, against where it first appears in films: 33% off on 4 values (mark 25%). This missed our marks. It's 49% against 35 to 40% in AlScN, 37% against 58% in ZnMgO, and 19% against 30% in AlCrN.", "Other dopants weren't checked, nor the effects of vacancies or strain.", "VASP's r²SCAN+rVV10 differs by 1% on 7 energies (of 339 meV per formula unit on average).", "In undoped crystals, on 33 energies (of 350 meV per formula unit on average), the differences from the RPA are 3% for r²SCAN+rVV10, 5% for r²SCAN, 9% for PBEsol, 6% for LDA and 4% for HSE06.", "A doped cell's stress-free phases are searched twice, the second time harder. So a lower form may remain.", "Another quasi-random arrangement of the dopants changed 36 energies between phases by 5% on average, and 27 meV per formula unit at most."], "energy_over_the_wurtzite_phase_meV_per_formula_unit": {"layered hexagonal (held flat)": {"r²SCAN+rVV10": 311.1, "r²SCAN": 315.4, "PBEsol": 268.1, "LDA": 274.4, "HSE06": 308.9, "methods_agree_on_the_sign": "yes"}}, "lowest_of_these": {"r²SCAN+rVV10": "wurtzite", "r²SCAN": "wurtzite", "PBEsol": "wurtzite", "LDA": "wurtzite", "HSE06": "wurtzite"}, "changes": {"from": "AlN with Gd on 16.7% of the cation sites, as a (0001) film at 0% biaxial strain", "the layered hexagonal (held flat) phase's energy over the wurtzite phase's, in meV per formula unit": {"r²SCAN+rVV10": -118.8, "r²SCAN": -114.7, "PBEsol": -119.1, "LDA": -124.8, "HSE06": -116.1, "methods_agree_on_the_sign": "yes"}, "the wurtzite phase's gap, in eV": {"r²SCAN+rVV10": -0.13, "r²SCAN": -0.14, "PBEsol": -0.12, "LDA": -0.12, "HSE06": -0.14, "methods_agree_on_the_sign": "yes"}, "the wurtzite phase's last filled and first empty levels, in eV": {"HSE06": [0.01, -0.13]}}, "phases": {"wurtzite": {"search": "PET-MAD relaxed 17 starts, of which 17 kept this phase, and r²SCAN+rVV10 refined 1.", "r²SCAN+rVV10": {"a_A": 3.292, "c_A": 5.027, "c_over_a": 1.527, "mean_u": 0.3923, "least_and_most_buckling_of_a_column_A": [0.13, 0.66], "volume_per_cation_site_A3": 23.59, "by_element": {"Al": {"coordination": 3.9, "bond_A": 1.926, "bader_charge_e": 2.48}, "Gd": {"coordination": 4.1, "bond_A": 2.261, "bader_charge_e": 1.89}, "N": {"coordination": 3.6, "bond_A": 1.942, "bader_charge_e": -2.38}}, "mean_stress_in_the_plane_GPa": 6.8}, "r²SCAN": {"a_A": 3.297, "c_A": 5.037}, "PBEsol": {"a_A": 3.299, "c_A": 5.017}, "LDA": {"a_A": 3.272, "c_A": 4.975}, "gap_eV": {"r²SCAN+rVV10": 3.58, "r²SCAN": 3.6, "PBEsol": 2.98, "LDA": 3.11, "HSE06": 4.31}}, "layered hexagonal (held flat)": {"r²SCAN+rVV10": {"a_A": 3.292, "c_A": 4.614, "c_over_a": 1.402, "mean_u": 0.5, "least_and_most_buckling_of_a_column_A": [0.0, 0.0], "volume_per_cation_site_A3": 21.65, "by_element": {"Al": {"coordination": 3.6, "bond_A": 1.88, "bader_charge_e": 2.5}, "Gd": {"coordination": 4.6, "bond_A": 2.22, "bader_charge_e": 1.85}, "N": {"coordination": 3.3, "bond_A": 1.895, "bader_charge_e": -2.4}}, "mean_stress_in_the_plane_GPa": -13.8}, "r²SCAN": {"a_A": 3.297, "c_A": 4.636}, "PBEsol": {"a_A": 3.299, "c_A": 4.581}, "LDA": {"a_A": 3.272, "c_A": 4.534}, "gap_eV": {"r²SCAN+rVV10": 2.24, "r²SCAN": 2.3, "PBEsol": 1.8, "LDA": 1.73, "HSE06": 2.94}, "last_filled_and_first_empty_levels'_shifts_from_the_wurtzite_phase_eV": {"HSE06": [1.12, -0.25]}}}, "r²SCAN+rVV10_structure_of_the_wurtzite_phase": {"cell_A": [[9.876, 0.0, 0.0], [0.0, 11.404, 0.0], [0.0, 0.0, 10.054]], "fractional_positions": {"Al": "0.0032 0.0005 0.0002; 0.1612 0.2466 0.9981; 0.9963 0.1606 0.2480; 0.1602 0.4071 0.2448; 0.9917 0.0004 0.5015; 0.1534 0.2512 0.4980; 0.9967 0.1658 0.7495; 0.1593 0.4079 0.7550; 0.0109 0.5057 0.9953; 0.1568 0.7563 0.0034; 0.0052 0.6760 0.2504; 0.1537 0.9244 0.2473; 0.9933 0.4990 0.5091; 0.1505 0.7598 0.5042; 0.9947 0.6692 0.7508; 0.1551 0.9226 0.7562; 0.3269 0.9991 0.0028; 0.4993 0.2514 0.0071; 0.3277 0.1757 0.2442; 0.5078 0.3988 0.2500; 0.5061 0.2425 0.4933; 0.3280 0.1574 0.7545; 0.3297 0.4881 0.0145; 0.4960 0.7546 0.9976; 0.5068 0.9267 0.2554; 0.5133 0.7564 0.5136; 0.4986 0.9197 0.7513; 0.8332 0.2508 0.9924; 0.6717 0.1587 0.2569; 0.6766 0.9968 0.5038; 0.8335 0.2497 0.5079; 0.6677 0.1637 0.7424; 0.8416 0.4199 0.7549; 0.6639 0.4987 0.9981; 0.8482 0.7518 0.9974; 0.8416 0.9201 0.2565; 0.6793 0.5009 0.5137; 0.8355 0.7493 0.5087; 0.6787 0.6738 0.7558; 0.8434 0.9142 0.7471", "Gd": "0.3299 0.0048 0.4874; 0.5063 0.4001 0.7450; 0.3270 0.6729 0.2381; 0.3274 0.4902 0.4766; 0.3257 0.6723 0.7452; 0.6704 0.0022 0.9898; 0.8458 0.4120 0.2434; 0.6701 0.6738 0.2428", "N": "0.9970 0.0045 0.1902; 0.1555 0.2457 0.1872; 0.9934 0.1632 0.4422; 0.1265 0.4040 0.4309; 0.9975 0.0060 0.6915; 0.1616 0.2443 0.6931; 0.9975 0.1647 0.9393; 0.1660 0.4104 0.9460; 0.0318 0.5205 0.1811; 0.1456 0.7711 0.1877; 0.9966 0.6632 0.4443; 0.1368 0.9126 0.4339; 0.0038 0.5012 0.7007; 0.1348 0.7681 0.6911; 0.0046 0.6662 0.9387; 0.1644 0.9197 0.9475; 0.3299 0.0064 0.2052; 0.5056 0.2368 0.1958; 0.3272 0.2006 0.4305; 0.5339 0.4034 0.4484; 0.3244 0.9942 0.7108; 0.4945 0.2112 0.6776; 0.3319 0.1670 0.9480; 0.4941 0.4154 0.9652; 0.3351 0.4670 0.2104; 0.4990 0.7814 0.1792; 0.3322 0.6952 0.4761; 0.5258 0.9103 0.4438; 0.3125 0.4833 0.6953; 0.5261 0.7623 0.7002; 0.3276 0.6599 0.9811; 0.4757 0.9100 0.9367; 0.6735 0.9987 0.2136; 0.8312 0.2240 0.1811; 0.6738 0.1617 0.4480; 0.8341 0.4151 0.4685; 0.6741 0.9980 0.7038; 0.8331 0.2517 0.6976; 0.6622 0.1948 0.9280; 0.8405 0.4199 0.9523; 0.6499 0.4873 0.1827; 0.8583 0.7653 0.1856; 0.6706 0.6642 0.4672; 0.8353 0.9128 0.4495; 0.6904 0.5129 0.7041; 0.8375 0.7521 0.6971; 0.6704 0.6704 0.9531; 0.8605 0.9067 0.9334"}}, "run_times": ["one phase's search with PET-MAD, and its r²SCAN+rVV10 relaxations in our DFT code (96 atoms): 171 s on 4 vCPUs (AMD EPYC).", "one phase's search with PET-MAD, and its r²SCAN+rVV10 relaxations in our DFT code (96 atoms): 135 s on 8 vCPUs (AMD EPYC).", "one phase's r²SCAN+rVV10 relaxations in our DFT code as a clamped film, with starts and steps from PET-MAD (96 atoms): 130 s on 8 vCPUs (AMD EPYC).", "one route's r²SCAN+rVV10 relaxations and elastic bands in our DFT code, with starts and steps from PET-MAD (96 atoms): 1,646 s on 8 vCPUs (Intel Xeon).", "r²SCAN+rVV10 single points in our DFT code, with a search for lower electronic states and Bader charges (96 atoms): 572 s on 8 vCPUs (Intel Xeon).", "the phases, bands and saddle relaxed again in r²SCAN, in our DFT code, with steps from PET-MAD (96 atoms): 657 s on 8 vCPUs (Intel Xeon).", "r²SCAN single points in our DFT code, with a search for lower electronic states (96 atoms): 519 s on 8 vCPUs (Intel Xeon).", "the phases, bands and saddle relaxed again in PBEsol, in our DFT code, with steps from PET-MAD (96 atoms): 657 s on 8 vCPUs (Intel Xeon).", "PBEsol single points in our DFT code, with a search for lower electronic states (96 atoms): 314 s on 8 vCPUs (Intel Xeon).", "the phases, bands and saddle relaxed again in LDA, in our DFT code, with steps from PET-MAD (96 atoms): 1,172 s on 8 vCPUs (Intel Xeon).", "LDA single points in our DFT code, with a search for lower electronic states (96 atoms): 126 s on 8 vCPUs (Intel Xeon).", "HSE06 single points in our DFT code, with a search for lower electronic states (96 atoms): 24 s on one H100."]}